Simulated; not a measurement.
{"material": "Al0.75Sc0.25N with P on 8.33% of the anion sites, stress-free", "wanted": "its permittivity, stiffness and piezoelectric constants", "series": ["Wurtzites with 4 P on anion sites, in a cell of 48 formula units, stress-free: the host changes", "Al0.75Sc0.25N with n P on anion sites, in a cell of 48 formula units, stress-free: the number n changes"], "method": "Plane-wave PAW DFT in our DFT code, at 0 K, in a neutral periodic cell of 48 formula units, Al36Sc12P4N44, with a smooth cutoff centred at 570 eV (510 in HSE06). Structures were searched with the learned potential PET-MAD, and relaxed on the forces of r²SCAN+rVV10. The cations are in one fixed quasi-random arrangement. Vacancies and guest anions are on the lowest sites that a search of the stress-free phase found. The cell's a and c are relaxed, and it keeps its hexagonal shape. Values in r²SCAN, PBEsol, LDA and HSE06 are each relaxed again in that functional, on its own lattice. Gaps are between the last filled and the first empty level on four k-points that include Γ, after a search for lower electronic states. Optical permittivities and Born charges are by perturbation theory, on k-points that our DFT code refines. The ions' harmonic response, the stiffness and the Berry phases are by finite differences on the k-point (¼, ¼, ¼), and in HSE06 on those four points.", "definitions": "Permittivities are relative and at fixed strain, stiffnesses are at fixed field, and piezoelectric constants are the proper ones. All are those of one domain, with no part from moving walls, hopping defects or a change of phase. Axis 3 is c, from a cation to the anion that it bonds along c, and the tensors are averaged about it. d33f = e33/C33 and e31f = e31 − e33·C13/C33 are a clamped film's, kt² = e33²/(e33² + ε₀·ε33·C33), and the sound speed is the longitudinal one at open circuit. The effective polar frequency is that at which one vibration with all the Born charges' strength would give the ions' part of the permittivity. The shifts are means along axis 3, for a field or a strain along it, and linearity is tested only there. Coordinations are Hoppe's effective ones.", "known_errors": ["Mean errors of r²SCAN+rVV10 against measurements at room temperature, with marks that were set beforehand: undoped wurtzites' stiffness, 5% on 15 values (mark 10%); undoped wurtzites' piezoelectric constants, 17% on 6 values (mark 20%); undoped wurtzites' static permittivity, 8% on 5 values (mark 15%); AlScN's stiffness, 5% on 14 values (mark 10%) and 8% on 6 changes with doping (mark 50%); AlScN's piezoelectric constants e, 10% on 11 values (mark 20%) and 22% on 2 changes with doping (mark 50%); AlScN's piezoelectric constants d, 13% on 7 values (mark 30%); d33 in wurtzite alloys other than AlScN, 57% on 4 values (mark 30%), which misses; their gain in d33, 37% on 6 changes with doping (mark 50%); AlN alloys' coupling, 36% on 7 values (mark 30%) and 65% on 2 changes with doping (mark 50%), which misses; AlN alloys' sound speed, 6% on 5 values (mark 7%) and 20% on 3 changes with doping (mark 50%); AlN alloys' static permittivity, 19% on 8 values (mark 20%); wurtzites' optical permittivity, 12% on 11 values (mark 10%) and 37% on 5 changes with doping (mark 50%), which misses.", "For AlN and its alloys alone, the sizes were off by these amounts: static permittivity −35 to +15% (9 values); constants e −13 to +24% (14 values); constants d −22 to +28% (9 values); coupling −4 to +94% (7 values); stiffness −16 to +14% (19 values); optical permittivity −6 to −3% (3 values).", "Most alloys' measured values are films' or resonators', and laboratories differ by up to about half, so that error may not all be the method's. Strained films, GaN's piezoelectric constants and hosts other than AlN, GaN and ZnO weren't checked against measurements.", "Against denser k-meshes, in three alloys, the semilocal permittivities, stiffnesses and e33 moved by 0.2% at most, and the shears' e by under 2%.", "In 8 polar cells VASP, along our DFT code's patterns of shifts, differed on average by 12.6% in the ions' part of ε33, 1.2% in e33 and 0.3% in C33.", "In 12 nitride alloys, the standard deviation between two or three quasi-random arrangements was 0 to 8% in e33, 1 to 12% in d33f and 0 to 5% in ε33."], "phases": {"wurtzite": {"static_permittivity_33": {"r²SCAN+rVV10": 14.06, "r²SCAN": 14.11, "PBEsol": 15.46, "LDA": 15.27, "HSE06": 13.82}, "static_permittivity_11": {"r²SCAN+rVV10": 10.05, "r²SCAN": 10.08, "PBEsol": 10.78, "LDA": 10.61, "HSE06": 9.86}, "optical_permittivity_33": {"r²SCAN+rVV10": 5.71, "r²SCAN": 5.68, "PBEsol": 6.35, "LDA": 6.32, "HSE06": 5.41}, "optical_permittivity_11": {"r²SCAN+rVV10": 5.3, "r²SCAN": 5.27, "PBEsol": 5.82, "LDA": 5.78, "HSE06": 5.06}, "e33_C_per_m2": {"r²SCAN+rVV10": 2.19, "r²SCAN": 2.12, "PBEsol": 2.36, "LDA": 2.48, "HSE06": 2.2}, "e31_C_per_m2": {"r²SCAN+rVV10": -0.61, "r²SCAN": -0.59, "PBEsol": -0.65, "LDA": -0.69, "HSE06": -0.6}, "e15_C_per_m2": {"r²SCAN+rVV10": -0.21, "r²SCAN": -0.2, "PBEsol": -0.23, "LDA": -0.24, "HSE06": -0.21}, "d33_pm_per_V": {"r²SCAN+rVV10": 12.8, "r²SCAN": 12.2, "PBEsol": 16.0, "LDA": 16.4, "HSE06": 13.0}, "d31_pm_per_V": {"r²SCAN+rVV10": -4.4, "r²SCAN": -4.2, "PBEsol": -5.5, "LDA": -5.6, "HSE06": -4.4}, "d15_pm_per_V": {"r²SCAN+rVV10": -2.2, "r²SCAN": -2.0, "PBEsol": -2.5, "LDA": -2.6, "HSE06": -2.1}, "d33f_pm_per_V": {"r²SCAN+rVV10": 8.81, "r²SCAN": 8.53, "PBEsol": 10.57, "LDA": 10.71, "HSE06": 8.96}, "e31f_C_per_m2": {"r²SCAN+rVV10": -1.59, "r²SCAN": -1.51, "PBEsol": -1.81, "LDA": -1.93, "HSE06": -1.59}, "thickness_coupling_kt2_percent": {"r²SCAN+rVV10": 13.4, "r²SCAN": 12.6, "PBEsol": 15.4, "LDA": 16.4, "HSE06": 13.9}, "C33_GPa": {"r²SCAN+rVV10": 248, "r²SCAN": 249, "PBEsol": 223, "LDA": 231, "HSE06": 246}, "C11_GPa": {"r²SCAN+rVV10": 310, "r²SCAN": 309, "PBEsol": 291, "LDA": 305, "HSE06": 311}, "C12_GPa": {"r²SCAN+rVV10": 149, "r²SCAN": 145, "PBEsol": 146, "LDA": 155, "HSE06": 148}, "C13_GPa": {"r²SCAN+rVV10": 111, "r²SCAN": 109, "PBEsol": 110, "LDA": 117, "HSE06": 111}, "C44_GPa": {"r²SCAN+rVV10": 97, "r²SCAN": 97, "PBEsol": 90, "LDA": 94, "HSE06": 99}, "sound_speed_along_c_km_per_s": {"r²SCAN+rVV10": 9.32, "r²SCAN": 9.31, "PBEsol": 8.95, "LDA": 9.05, "HSE06": 9.3}, "gap_eV": {"r²SCAN+rVV10": 2.19, "r²SCAN": 2.22, "PBEsol": 1.79, "LDA": 1.71, "HSE06": 2.82}, "lattice_constants_A": {"r²SCAN+rVV10": [3.29, 5.038], "r²SCAN": [3.294, 5.05], "PBEsol": [3.295, 5.027], "LDA": [3.271, 4.979], "HSE06": [3.291, 5.036]}, "what_explains_them_in_r²SCAN+rVV10": {"c_over_a": 1.531, "mean_u": 0.396, "least_and_most_buckling_of_a_column_A": [0.12, 0.65], "volume_per_cation_site_A3": 23.62, "density_g_per_cm3": 3.297, "by_element": {"Al": {"coordination": 3.8, "bond_A": 1.909, "bader_charge_e": 2.48, "born_charge_11_33_e": [2.65, 2.7], "shift_against_N_pm_per_MV_per_cm": 0.27, "shift_against_N_pm_per_percent_of_strain": 1.09}, "Sc": {"coordination": 3.8, "bond_A": 2.114, "bader_charge_e": 1.88, "born_charge_11_33_e": [3.04, 3.61], "shift_against_N_pm_per_MV_per_cm": 0.56, "shift_against_N_pm_per_percent_of_strain": 2.05}, "N": {"coordination": 3.8, "bond_A": 1.934, "bader_charge_e": -2.35, "born_charge_11_33_e": [-2.8, -2.94]}, "P": {"coordination": 4.2, "bond_A": 2.362, "bader_charge_e": -2.14, "born_charge_11_33_e": [-2.17, -2.74], "shift_against_N_pm_per_MV_per_cm": 0.09, "shift_against_N_pm_per_percent_of_strain": 0.52}}, "largest_shear_stress_that_the_held_shape_leaves_GPa": 4.2, "vacancies'_and_guest_anions'_sites": [{"what": "P", "bonded_sites": ["Al", "Al", "Al", "Sc"]}, {"what": "P", "bonded_sites": ["Al", "Al", "Al", "Sc"]}, {"what": "P", "bonded_sites": ["Al", "Al", "Al", "Sc"]}, {"what": "P", "bonded_sites": ["Al", "Al", "Sc", "Sc"]}], "effective_polar_frequency_11_33_per_cm": [585, 467], "ions'_part_of_the_permittivity_33": {"linear": 8.35, "between fields of ±1 MV/cm": 8.29}, "with_the_ions_clamped": {"e33_C_per_m2": -0.46, "C33_GPa": 377}, "ions'_part_of_e33_C_per_m2": {"linear": 2.64, "between strains of ±0.5%": 2.66}}}}, "changes": {"from": "AlN with Sc on 25% of the cation sites, stress-free", "the wurtzite phase's static permittivity along c": {"r²SCAN+rVV10": 2.09, "r²SCAN": 2.13, "PBEsol": 2.66, "LDA": 2.69, "HSE06": 1.96, "methods_agree_on_the_sign": "yes"}, "the wurtzite phase's e33, in C/m²": {"r²SCAN+rVV10": -0.06, "r²SCAN": -0.05, "PBEsol": 0.0, "LDA": -0.01, "HSE06": -0.07, "methods_agree_on_the_sign": "too close to tell"}, "the wurtzite phase's d33 with its plane clamped, in pm/V": {"r²SCAN+rVV10": -0.25, "r²SCAN": -0.13, "PBEsol": 0.02, "LDA": -0.13, "HSE06": -0.24, "methods_agree_on_the_sign": "too close to tell"}, "the wurtzite phase's thickness coupling kt², in %": {"r²SCAN+rVV10": -2.7, "r²SCAN": -2.4, "PBEsol": -2.6, "LDA": -3.1, "HSE06": -2.7, "methods_agree_on_the_sign": "yes"}, "the wurtzite phase's C33, in GPa": {"r²SCAN+rVV10": 0, "r²SCAN": -2, "PBEsol": -1, "LDA": 1, "HSE06": 0, "methods_agree_on_the_sign": "too close to tell"}}, "r²SCAN+rVV10_structure_of_the_wurtzite_phase": {"cell_A": [[9.871, 0.0, 0.0], [0.0, 11.398, 0.0], [0.0, 0.0, 10.076]], "fractional_positions": {"Al": "0.9961 0.0044 0.0041; 0.1560 0.2563 0.9955; 0.9956 0.1605 0.2520; 0.1343 0.4062 0.2579; 0.9874 0.0051 0.5070; 0.1223 0.2598 0.5155; 0.9894 0.1690 0.7591; 0.1514 0.4196 0.7530; 0.9961 0.5000 0.0010; 0.9963 0.6668 0.2537; 0.1291 0.9071 0.2626; 0.9877 0.5027 0.5092; 0.1243 0.7582 0.5200; 0.9839 0.6635 0.7552; 0.1500 0.9218 0.7482; 0.3300 0.1963 0.2324; 0.5343 0.3967 0.2709; 0.5392 0.2520 0.5196; 0.3326 0.5017 0.9767; 0.5119 0.7508 0.9904; 0.5364 0.9093 0.2663; 0.5427 0.7556 0.5193; 0.5144 0.9132 0.7476; 0.8363 0.2479 0.0048; 0.6733 0.1584 0.2575; 0.6819 0.0012 0.5097; 0.8334 0.2509 0.5073; 0.6811 0.1640 0.7565; 0.8382 0.4162 0.7573; 0.6696 0.5005 0.9985; 0.8365 0.7495 0.0064; 0.8373 0.9163 0.2584; 0.6851 0.5043 0.5128; 0.8343 0.7524 0.5055; 0.6831 0.6697 0.7611; 0.8396 0.9154 0.7544", "Sc": "0.1490 0.7542 0.9791; 0.3315 0.0018 0.9597; 0.5055 0.2582 0.9886; 0.3331 0.9594 0.4899; 0.3262 0.1728 0.7245; 0.5097 0.4238 0.7355; 0.3318 0.7014 0.2114; 0.3261 0.4663 0.4829; 0.3323 0.6721 0.7281; 0.6749 0.9958 0.9995; 0.8370 0.4090 0.2482; 0.6716 0.6621 0.2447", "N": "0.9906 0.0017 0.1955; 0.1495 0.2512 0.1878; 0.9865 0.1643 0.4441; 0.1269 0.4094 0.4437; 0.9927 0.0085 0.6951; 0.1346 0.2606 0.7000; 0.9953 0.1679 0.9472; 0.1595 0.4220 0.9416; 0.0018 0.5084 0.1898; 0.1369 0.7586 0.1878; 0.9875 0.6634 0.4478; 0.1292 0.9097 0.4514; 0.9942 0.5037 0.6979; 0.1373 0.7573 0.7101; 0.9779 0.6548 0.9404; 0.1468 0.9297 0.9327; 0.5150 0.2441 0.2011; 0.5363 0.4092 0.4630; 0.3330 0.9805 0.7068; 0.5243 0.2438 0.7059; 0.3193 0.1838 0.9379; 0.5043 0.4350 0.9377; 0.5209 0.7666 0.1785; 0.5376 0.9082 0.4543; 0.3156 0.4897 0.6932; 0.5286 0.7520 0.7035; 0.3414 0.6694 0.9544; 0.5089 0.9064 0.9312; 0.6805 0.9991 0.2083; 0.8336 0.2336 0.1933; 0.6805 0.1623 0.4503; 0.8338 0.4142 0.4570; 0.6774 0.0010 0.7013; 0.8334 0.2527 0.6973; 0.6831 0.1692 0.9414; 0.8347 0.4124 0.9507; 0.6651 0.4875 0.1867; 0.8439 0.7573 0.1960; 0.6818 0.6631 0.4540; 0.8356 0.9152 0.4499; 0.6913 0.5123 0.7005; 0.8352 0.7551 0.6954; 0.6755 0.6658 0.9524; 0.8493 0.9074 0.9426", "P": "0.3328 0.9936 0.2119; 0.3297 0.1845 0.4616; 0.3385 0.4846 0.2111; 0.3328 0.6891 0.4607"}}, "run_times": ["one phase's search with PET-MAD, and its r²SCAN+rVV10 relaxations in our DFT code, 2 runs (96 atoms): 1,086 to 2,125 s each on 8 vCPUs (AMD EPYC, Intel Xeon).", "r²SCAN+rVV10 relaxations and responses to fields and strains, for 1 phase, in our DFT code (96 atoms): 762 s on 16 vCPUs (Intel Xeon).", "the phases relaxed again in r²SCAN, in our DFT code, with steps from PET-MAD (96 atoms): 118 s on 8 vCPUs (Intel Xeon).", "r²SCAN relaxations and responses to fields and strains, for 1 phase, in our DFT code (96 atoms): 572 s on 16 vCPUs (AMD EPYC).", "the phases relaxed again in PBEsol, in our DFT code, with steps from PET-MAD (96 atoms): 39 s on 8 vCPUs (AMD EPYC).", "PBEsol relaxations and responses to fields and strains, for 1 phase, in our DFT code (96 atoms): 382 s on 16 vCPUs (Intel Xeon).", "the phases relaxed again in LDA, in our DFT code, with steps from PET-MAD (96 atoms): 43 s on 8 vCPUs (Intel Xeon).", "LDA relaxations and responses to fields and strains, for 1 phase, in our DFT code (96 atoms): 413 s on 16 vCPUs (AMD EPYC).", "HSE06 relaxations and responses to fields and strains, for 1 phase, in our DFT code (96 atoms): 5,269 s on 16 vCPUs (AMD EPYC)."]}